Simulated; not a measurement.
{"formula": "SrIr2Al5", "space_group": "Immm", "property": "Mössbauer parameters", "of": {"nucleus": "193Ir"}, "method": {"name": "r²SCAN", "program": "dft", "known_error": "These runs use's own PAW data, which differ from the ground state's."}, "notes": ["Spin–orbit coupling is left out, which can move the gradients at and beside Ir. In our tests it moved some heavy elements' by next to nothing, and Bi's in Bi₂Se₃ by over half."], "structure": {"cell": {"a": 4.077, "b": 7.322, "c": 10.187}, "sites": [["Sr", "2a", 0, 0, 0], ["Ir", "4j", 0.5, 0, 0.2679], ["Al", "2d", 0.5, 0, 0.5], ["Al", "8l", 0, 0.1897, 0.3351]], "relaxed_in": "r²SCAN", "starting_structure": "a calculated one from the Alexandria database"}, "values": {"sites": {"Ir": {"isomer_shift_mm_per_s": 1.33, "quadrupole_splitting_mm_per_s": 0.66, "Vzz_1e21_V_per_m2": 4.03, "asymmetry": 0.66, "Vzz_axis": "along a"}}}, "ground_state": {"method": "r²SCAN", "program": "dft", "energy_above_hull_meV_per_atom": 31, "magnetic_order": "none"}, "notes_on_the_results": {"notes": ["The parameters are for atoms at rest. Velocities are for the γ ray of 73 keV. The splitting has the sign of eQVzz, for the ground level's tabulated quadrupole moment Q of +751 mb (Stone, IAEA, INDC(NDS)-0833, 2021).", "At Ir, a coarser mesh of k-points changes the quadrupole splitting by 0.05 mm/s.", "By Löwdin's projections in the DFT code, Ir's d orbitals hold 8.26 electrons, and dxy + dx²−y² − (dxz + dyz)/2 − dz² is −0.02, with z along the axis of Vzz. These counts move charge from anions to cations, so they compare only between sites with like neighbours, and to about 0.03 electron. A positive imbalance makes Vzz more positive, but uneven p orbitals, which aren't counted, often outweigh it.", "The isomer shift is against Ir metal, from the density at the nucleus by a straight line that is fitted to the measured shifts of 7 sites. So few sites make the known error itself unsure, and five of them are complex ions, which we calculated in salts of our own choice."]}, "run_times": {"this_property": ["r²SCAN single point with electric field gradients (8 atoms, 2,560 k-points): 1.7 min on 4 vCPUs (Intel Xeon).", "r²SCAN single point with electric field gradients on a coarser k-mesh as a check (8 atoms, 1,536 k-points): 67 s on 4 vCPUs (Intel Xeon).", "r²SCAN single point (8 atoms, 576 k-points): 18 s on 4 vCPUs (AMD EPYC).", "Together these used 12 vCPU-minutes."]}}